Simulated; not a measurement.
{"formula": "Sr2Pd4Ga3Al", "space_group": "P-4m2", "property": "orbital make-up of the electronic states", "method": {"name": "r²SCAN, with Löwdin's projections of the states", "program": "our DFT code", "known_error": "In our tests on 61 crystals, our DFT code and VASP agreed within 0.05 eV on a centre and 1 point on a share nine times in ten, but another choice of orbitals often changes a share by 10 to 60% of itself, and typically moves a centre by 0.1 eV, or by 0.3 for an early metal's d and 0.7 for a metal's p."}, "notes": ["Our DFT code projects the states on free atoms' orbitals, made orthogonal by Löwdin's method, and our own script averages over energy, so counts and shares are approximate.", "A shell's centre is the mean energy of the middle 80% of its filled states, over all its element's atoms, and its marks are the means around their 10% and 90% points. Its count includes its share of the bonds, so a formally empty shell has one too.", "Energies are from the Fermi level, and states are counted down to −12 eV, or −17 for Ga 4s, Ga 4p and Al 3p. A shell may have gaps between its marks, so its centre is a mean and needn't be a level. Weight in a distant band can pull a mark far out, and the centre too.", "Densities of states are of both spins, and are converged to about 5%, except beside narrow peaks and in dips. Those at the Fermi level are averaged over about 0.1 eV, so beside a steep edge they take in its tail.", "The rest of the states lies in shells that aren't named, such as most elements' outer s, or in no orbital, as between the atoms. Most metals' empty p shells aren't projected on, so their neighbours' counts and shares take in part of that weight.", "The empty d shell of Sr is projected on for the shares, and not for the counts.", "The d shell of Sr is wide enough to take in part of the neighbours' states, so its weight at the Fermi level can be too high."], "structure": {"cell": {"a": 4.435, "c": 10.139}, "sites": [["Sr", "2g", 0, 0.5, 0.2435], ["Pd", "1a", 0, 0, 0], ["Pd", "1b", 0.5, 0.5, 0], ["Pd", "2g", 0, 0.5, 0.6276], ["Ga", "1c", 0.5, 0.5, 0.5], ["Ga", "2g", 0, 0.5, 0.8796], ["Al", "1d", 0, 0, 0.5]], "relaxed_in": "r²SCAN", "starting_structure": "a calculated one from the Alexandria database"}, "values": {"filled_shells": {"Pd 4d": {"electrons_per_atom": 9.4, "centre_eV": -3.44, "lower_mark_eV": -4.6, "upper_mark_eV": -2.3}, "Ga 4s": {"electrons_per_atom": 1.3, "centre_eV": -6.52, "lower_mark_eV": -8.1, "upper_mark_eV": -1.6}, "Ga 4p": {"electrons_per_atom": 2.3, "centre_eV": -2.7, "lower_mark_eV": -5.1, "upper_mark_eV": -0.3}, "Al 3p": {"electrons_per_atom": 2.1, "centre_eV": -2.82, "lower_mark_eV": -6.6, "upper_mark_eV": -0.3}}, "states_at_the_fermi_level_per_eV_per_atom": 0.5, "mean_states_per_eV_per_atom_in_ranges_from_the_fermi_level": {"−1.5 to 0 eV": 0.39, "−0.3 to 0 eV": 0.53, "0 to 0.3 eV": 0.5, "0 to 1.5 eV": 0.45}, "shares_at_the_fermi_level_percent": {"Ga 4p": 34, "Pd 4d": 20, "Sr 4d": 18, "Al 3p": 13, "Ga 4s": 5, "the rest": 10}, "states_at_the_fermi_level_per_eV_per_atom_of_its_element": {"Sr 4d": 0.45, "Pd 4d": 0.26, "Ga 4s": 0.078, "Ga 4p": 0.58, "Al 3p": 0.66}}, "ground_state": {"method": "r²SCAN", "program": "our DFT code", "energy_above_hull_meV_per_atom": 30, "magnetic_order": "none"}, "notes_on_the_results": {"notes": ["Within 1.5 eV of the Fermi level the density of states, per eV and atom and averaged over about 0.1 eV, is highest (0.53) at −0.15 eV. Within 1.5 eV of the Fermi level it is lowest (0.26) at −1.10 eV."]}, "run_times": {"this_property": ["Our DFT code, r²SCAN single point with density of states, 2 runs (10 atoms, 256 k-points, 1,575-point k-mesh for the density of states): 21 to 33 s each on 16 vCPUs (AMD EPYC).", "Of these, the runs added for the analysis of the shells (methods run: r²SCAN) used 8.8 vCPU-minutes.", "Of these, the runs added for the analysis of the Fermi level (methods run: r²SCAN) used 5.6 vCPU-minutes.", "A calculation may also rest on runs that weren't added for it."]}}